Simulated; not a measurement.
{"material": "amorphous SiO₂/largely crystalline HfO₂ with an oxide layer of 50% Sn and 50% Sr", "family": "dipole layers between amorphous silica and largely crystalline hafnia", "design": {"dopant": "Sr", "codopant": "Sn", "share": 50}, "added_cations_1e14_per_cm2": {"Sn": 3.63, "Sr": 3.63}, "method": "Learned potentials made this structure. NEP89 quenched the two films, and PET-MAD relaxed them, and then, with every mass set to 25 u, melted the middle of the stack at 5000 K, held it at 3200 K for 4.5 ps, cooled it to 1400 K in 9 ps and then to 100 K, and relaxed it. r²SCAN at 500 eV (PAW, Γ point, dipole correction) then relaxed it for up to 12 steps, towards 0.12 eV/Å. Atoms tagged 0 stayed where the potentials put them, and those tagged 2 moved as one body. The undoped stacks' and crystalline oxides' values were calculated beforehand in the DFT code, with the same PAW files. A threshold shift is the vacuum step of a blank, which is the same stack with a layer of HfO₂, less this stack's.", "check_against_measurements": "This method missed its check: for six elements, differences between mean shifts were 0.32 V off, where 0.25 was allowed and predicting no change gives 0.44. That supports a large change's direction, and not its size. The other quantities are unchecked. No measured shift was compared for Sn. Measured with Sr alone, in other stacks: the most negative of five caps of unknown dose (Kirsch et al., Applied Physics Letters, 2008), whose shifts were 0.25 to 0.6 V in size (Sivasubramani et al., VLSI Symposium 2007).", "limits": "There is no silicon channel, gate metal or fixed charge, and the layer was put at the interface by hand. The potentials have no explicit long-range electrostatics. PET-MAD's energies favour large dipoles more than r²SCAN's do, so it probably exaggerates differences between layers. The slab's free faces can set its gap. The melt's height is fixed by an assumed volume for each oxide, which the added thickness mostly repeats.", "note": "This is one small glass. Its step scatters from glass to glass by 0.6 to 1.2 V, depending on the layer, so only the mean of many is a prediction. A state's shares are as the DFT code divides it among the atoms, and another division would give other shares.", "zero_of_the_shifts": "The blank only adds HfO₂ to HfO₂, which should shift nothing, yet its vacuum step lies 0.26 ± 0.05 V from that of the stack with no layer, for an unknown cause. So the zero of these shifts is unsure by about that much, and those from the blank were mostly more negative than the measured ones.", "threshold_shift_of_all_cells_V": {"mean": -0.624, "standard_error": 0.077, "cells": 123, "mean_from_the_stack_with_no_layer": -0.378}, "r2SCAN": {"vacuum_step_hafnia_less_silica_eV": -1.957, "slab_gap_eV": 3.327, "highest_filled_state_shares": {"Si": 0.01, "O": 0.96, "Hf": 0.0, "Sr": 0.01, "Sn": 0.02}, "lowest_empty_state_shares": {"Si": 0.02, "O": 0.6, "Hf": 0.07, "Sr": 0.01, "Sn": 0.29}, "threshold_shift_V": 0.025, "largest_force_left_eV_per_angstrom": 0.113, "dopants": {"Sn": {"effective_coordination_number": 4.33, "oxygen_bond_angstrom": 1.978, "share_of_its_oxygens_on_Si": 0.33, "share_of_its_oxygens_on_Hf": 0.47}, "Sr": {"effective_coordination_number": 5.21, "oxygen_bond_angstrom": 2.513, "share_of_its_oxygens_on_Si": 0.43, "share_of_its_oxygens_on_Hf": 0.52}}, "Si_O_Si_bridges": 41, "oxygens_on_one_Si": 13, "O_O_bonds": 0}, "structure_from_the_learned_potentials": {"cell_angstrom": [10.5, 10.5, 29.0], "elements": "Si O O O O Si Si O O O Si O Si O O Si Si O Si Si O O O O O O O Si O O Si O O O O O O O Si O Si Si O O Si O Si O O O O Si O O O O Si O O O Si O O Si O O Si O O Si Si Si O Hf Hf O O O O O O O O Hf O Hf O O O O O Hf O Hf O Hf O O O O O Hf Hf O O Hf Hf O O O O O Hf Hf O O O O Hf Hf O O O O Hf Hf O O O O Hf Hf O O Hf Hf O Hf Hf O O O Hf O O Sr O Sn Sn Sr O O O O Sn O O O Sr O Sn Sr O O", "tags": "00000101101101110010101010110010110000110110010101101101111000011010010022122212111111222121212112212111221211122211112212211211122222211221221111111111111111111111", "positions_angstrom": [[2.89, 8.423, 5.643], [7.888, 6.806, 5.991], [8.286, 2.009, 6.969], [9.665, 8.575, 5.495], [4.387, 8.602, 5.067], [7.861, 0.228, 13.611], [6.776, 9.222, 8.524], [4.27, 3.504, 9.552], [0.514, 1.018, 19.008], [8.072, 8.752, 7.66], [0.037, 6.299, 12.052], [9.724, 6.484, 10.636], [1.938, 3.24, 6.71], [7.282, 10.469, 9.411], [9.481, 3.948, 10.032], [8.833, 5.43, 9.759], [1.843, 8.073, 8.184], [3.144, 2.26, 6.23], [5.291, 10.21, 14.985], [1.388, 6.0, 6.184], [6.094, 1.936, 10.433], [4.971, 0.527, 5.477], [5.004, 4.372, 12.562], [1.742, 9.541, 5.285], [7.316, 5.42, 10.287], [8.966, 5.626, 8.179], [8.334, 3.331, 12.37], [9.714, 3.479, 11.576], [0.643, 9.047, 7.643], [0.4, 2.81, 6.406], [0.605, 1.673, 9.818], [2.182, 4.626, 5.947], [7.762, 0.528, 11.994], [7.693, 1.578, 14.457], [7.006, 9.18, 5.232], [5.868, 2.868, 5.922], [1.496, 6.551, 7.716], [10.315, 5.756, 5.887], [2.467, 8.105, 11.263], [6.182, 8.108, 9.558], [8.16, 8.385, 6.066], [6.657, 0.468, 10.838], [0.063, 4.654, 12.356], [10.125, 0.452, 6.015], [8.85, 5.644, 6.556], [2.184, 1.569, 9.805], [0.329, 9.528, 6.105], [1.985, 8.273, 9.725], [4.987, 1.571, 7.981], [9.064, 9.783, 14.009], [3.734, 6.258, 15.192], [9.874, 1.693, 6.987], [10.394, 1.977, 11.205], [6.41, 7.424, 12.147], [2.157, 7.042, 5.207], [9.626, 3.79, 15.233], [5.533, 8.263, 11.06], [2.051, 3.928, 10.933], [9.981, 7.074, 13.311], [5.635, 9.435, 7.397], [4.702, 1.822, 6.388], [6.578, 3.609, 8.283], [3.113, 8.473, 7.26], [4.341, 7.48, 16.054], [5.517, 9.887, 11.281], [1.97, 3.516, 8.295], [2.702, 3.226, 9.724], [10.328, 1.296, 8.472], [8.047, 4.34, 6.092], [5.538, 2.64, 9.092], [7.188, 3.207, 6.813], [5.518, 9.542, 5.784], [3.505, 2.094, 22.105], [0.004, 0.623, 23.498], [1.544, 7.628, 18.046], [7.0, 2.093, 22.11], [5.25, 4.581, 23.875], [5.256, 7.022, 23.926], [9.33, 1.214, 16.973], [5.256, 9.83, 23.871], [8.951, 6.671, 16.48], [6.957, 8.638, 18.224], [2.479, 0.82, 17.359], [0.633, 0.187, 16.899], [5.788, 6.888, 16.523], [6.881, 4.4, 19.829], [0.002, 4.621, 21.918], [10.499, 7.345, 22.113], [0.01, 9.872, 21.914], [6.0, 0.172, 16.363], [1.757, 9.828, 23.869], [5.465, 7.156, 18.668], [3.502, 4.622, 21.919], [3.639, 4.682, 19.797], [0.002, 2.096, 22.112], [8.653, 7.524, 18.26], [1.569, 8.858, 19.908], [3.503, 7.342, 22.115], [8.75, 4.581, 23.873], [3.051, 3.661, 15.099], [7.007, 7.341, 22.107], [9.268, 2.172, 18.616], [0.389, 4.86, 19.835], [7.317, 6.055, 18.807], [1.757, 1.769, 23.921], [3.505, 0.623, 23.496], [2.937, 1.742, 15.629], [8.749, 7.025, 23.933], [7.384, 5.364, 13.86], [5.228, 5.888, 20.234], [10.258, 6.568, 19.011], [3.509, 9.867, 21.914], [7.003, 5.875, 23.502], [8.751, 3.211, 22.4], [5.193, 3.302, 20.264], [5.321, 8.616, 20.207], [8.674, 8.583, 20.273], [10.06, 9.046, 18.036], [7.002, 0.625, 23.501], [8.752, 8.461, 22.398], [1.419, 8.864, 16.462], [1.75, 4.577, 23.874], [8.757, 9.834, 23.866], [7.337, 3.006, 18.324], [6.865, 9.933, 19.781], [1.752, 8.458, 22.397], [3.67, 7.753, 17.596], [1.893, 3.465, 20.248], [4.261, 2.678, 17.095], [5.25, 1.774, 23.928], [5.252, 3.213, 22.4], [5.256, 8.459, 22.399], [1.746, 7.02, 23.927], [7.003, 9.871, 21.917], [10.498, 5.873, 23.503], [10.285, 9.88, 19.874], [10.366, 3.923, 18.104], [1.754, 3.211, 22.398], [3.5, 5.873, 23.505], [1.362, 6.072, 16.777], [8.751, 1.774, 23.927], [7.004, 4.619, 21.919], [4.585, 4.552, 16.071], [8.843, 3.723, 20.274], [6.487, 9.828, 13.955], [3.271, 0.65, 19.634], [4.46, 5.137, 17.985], [10.22, 5.138, 16.452], [6.51, 5.386, 12.067], [2.806, 4.862, 12.966], [4.26, 0.84, 14.505], [1.618, 6.774, 11.839], [1.181, 0.934, 15.133], [5.689, 0.786, 18.988], [7.864, 3.51, 14.38], [4.432, 8.84, 15.203], [2.122, 5.98, 19.53], [6.34, 3.507, 15.784], [7.843, 7.647, 14.414], [2.184, 9.364, 12.129], [6.057, 1.888, 17.282], [0.852, 9.106, 13.976], [4.037, 7.632, 11.168], [8.54, 0.677, 19.805]]}, "structure_after_r2SCAN": {"cell_angstrom": [10.5, 10.5, 29.0], "elements": "Si O O O O Si Si O O O Si O Si O O Si Si O Si Si O O O O O O O Si O O Si O O O O O O O Si O Si Si O O Si O Si O O O O Si O O O O Si O O O Si O O Si O O Si O O Si Si Si O Hf Hf O O O O O O O O Hf O Hf O O O O O Hf O Hf O Hf O O O O O Hf Hf O O Hf Hf O O O O O Hf Hf O O O O Hf Hf O O O O Hf Hf O O O O Hf Hf O O Hf Hf O Hf Hf O O O Hf O O Sr O Sn Sn Sr O O O O Sn O O O Sr O Sn Sr O O", "tags": "00000101101101110010101010110010110000110110010101101101111000011010010022122212111111222121212112212111221211122211112212211211122222211221221111111111111111111111", "positions_angstrom": [[2.89, 8.423, 5.643], [7.888, 6.806, 5.991], [8.286, 2.009, 6.969], [9.665, 8.575, 5.495], [4.387, 8.602, 5.067], [7.849, 0.312, 13.615], [6.776, 9.222, 8.524], [4.271, 3.507, 9.55], [0.485, 1.136, 19.032], [8.072, 8.752, 7.66], [0.051, 6.355, 12.032], [9.732, 6.523, 10.621], [1.938, 3.24, 6.71], [7.285, 10.472, 9.408], [9.498, 3.982, 10.045], [8.842, 5.454, 9.759], [1.843, 8.073, 8.184], [3.144, 2.26, 6.23], [5.297, 10.306, 14.998], [1.388, 6.0, 6.184], [6.105, 1.956, 10.429], [4.971, 0.527, 5.477], [5.048, 4.417, 12.615], [1.742, 9.541, 5.285], [7.328, 5.448, 10.3], [8.966, 5.626, 8.179], [8.389, 3.347, 12.397], [9.751, 3.516, 11.583], [0.643, 9.047, 7.643], [0.4, 2.81, 6.406], [0.608, 1.682, 9.812], [2.182, 4.626, 5.947], [7.773, 0.549, 11.989], [7.638, 1.67, 14.441], [7.006, 9.18, 5.232], [5.868, 2.868, 5.922], [1.496, 6.551, 7.716], [10.315, 5.756, 5.887], [2.473, 8.135, 11.253], [6.178, 8.12, 9.564], [8.16, 8.385, 6.066], [6.669, 0.492, 10.828], [0.083, 4.715, 12.356], [10.125, 0.452, 6.015], [8.85, 5.644, 6.556], [2.186, 1.562, 9.788], [0.329, 9.528, 6.105], [1.997, 8.308, 9.719], [4.987, 1.571, 7.981], [9.063, 9.894, 14.058], [3.731, 6.36, 15.207], [9.874, 1.693, 6.987], [10.414, 2.009, 11.204], [6.416, 7.493, 12.149], [2.157, 7.042, 5.207], [9.64, 3.909, 15.228], [5.528, 8.312, 11.056], [2.06, 3.892, 10.942], [10.0, 7.174, 13.268], [5.635, 9.435, 7.397], [4.702, 1.822, 6.388], [6.578, 3.609, 8.283], [3.113, 8.473, 7.26], [4.338, 7.576, 16.073], [5.51, 9.93, 11.27], [1.97, 3.516, 8.295], [2.706, 3.211, 9.716], [10.328, 1.296, 8.472], [8.047, 4.34, 6.092], [5.538, 2.645, 9.085], [7.188, 3.207, 6.813], [5.518, 9.542, 5.784], [3.484, 2.197, 22.119], [-0.017, 0.727, 23.512], [1.534, 7.743, 18.067], [6.979, 2.196, 22.123], [5.228, 4.684, 23.888], [5.234, 7.125, 23.939], [9.3, 1.352, 16.995], [5.235, 9.934, 23.885], [8.935, 6.767, 16.499], [6.939, 8.743, 18.239], [2.436, 0.984, 17.379], [0.611, 0.319, 16.898], [5.781, 6.976, 16.549], [6.854, 4.5, 19.838], [-0.02, 4.724, 21.932], [10.478, 7.448, 22.126], [-0.012, 9.976, 21.927], [6.028, 0.268, 16.365], [1.736, 9.931, 23.883], [5.451, 7.264, 18.7], [3.48, 4.725, 21.933], [3.612, 4.774, 19.803], [-0.019, 2.199, 22.125], [8.634, 7.629, 18.273], [1.548, 8.964, 19.909], [3.481, 7.446, 22.129], [8.729, 4.684, 23.887], [3.032, 3.783, 15.13], [6.985, 7.444, 22.12], [9.256, 2.283, 18.65], [0.37, 4.98, 19.857], [7.299, 6.17, 18.85], [1.735, 1.872, 23.935], [3.484, 0.726, 23.51], [2.933, 1.861, 15.642], [8.727, 7.128, 23.946], [7.434, 5.448, 13.824], [5.187, 5.993, 20.253], [10.239, 6.688, 19.038], [3.487, 9.97, 21.928], [6.982, 5.978, 23.516], [8.73, 3.314, 22.414], [5.168, 3.401, 20.28], [5.301, 8.729, 20.227], [8.651, 8.684, 20.287], [10.023, 9.16, 18.043], [6.98, 0.729, 23.514], [8.731, 8.564, 22.411], [1.41, 8.994, 16.495], [1.729, 4.68, 23.887], [8.735, 9.937, 23.879], [7.322, 3.121, 18.34], [6.854, 10.034, 19.789], [1.73, 8.562, 22.411], [3.663, 7.85, 17.612], [1.864, 3.578, 20.263], [4.285, 2.769, 17.085], [5.229, 1.877, 23.942], [5.23, 3.316, 22.414], [5.234, 8.562, 22.412], [1.725, 7.123, 23.941], [6.982, 9.974, 21.93], [10.476, 5.976, 23.517], [10.258, 9.988, 19.878], [10.346, 4.047, 18.123], [1.732, 3.314, 22.412], [3.478, 5.976, 23.519], [1.33, 6.199, 16.785], [8.729, 1.877, 23.941], [6.982, 4.722, 21.932], [4.6, 4.659, 16.078], [8.826, 3.822, 20.292], [6.476, 9.91, 13.958], [3.282, 0.756, 19.627], [4.458, 5.216, 18.0], [10.206, 5.244, 16.462], [6.506, 5.47, 12.065], [2.821, 4.89, 12.935], [4.259, 0.941, 14.535], [1.639, 6.792, 11.806], [1.177, 1.05, 15.134], [5.701, 0.891, 18.97], [7.886, 3.594, 14.365], [4.432, 8.945, 15.24], [2.103, 6.078, 19.532], [6.372, 3.633, 15.793], [7.868, 7.735, 14.399], [2.175, 9.392, 12.12], [6.084, 1.993, 17.26], [0.861, 9.202, 13.984], [4.044, 7.664, 11.174], [8.524, 0.776, 19.825]]}, "run_times": ["melt and quench of 2 cells with the learned potential PET-MAD, 64 runs (164 atoms): 2,154 to 6,388 s each on 4 vCPUs (AMD EPYC, Intel Xeon).", "r²SCAN relaxation, 127 runs (164 atoms): 113 to 1,072 s each on 16 vCPUs (AMD EPYC, Intel Xeon).", "HSE06 single point, 3 runs (164 atoms): 432 to 1,224 s each on 16 vCPUs (AMD EPYC, Intel Xeon)."]}